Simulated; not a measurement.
{"formula": "Bi2OS2", "space_group": "C2/m", "property": "spin–orbit splittings at the band edges", "method": {"name": "r²SCAN with spin–orbit coupling", "program": "dft", "known_error": "In our tests on 11 semiconductors with no atom heavier than tellurium, r²SCAN's split-off energies were typically 5% under the measured ones (in Carrier and Wei, arXiv:cond-mat/0403409), while its gaps are usually too narrow, and its spin splittings have had only one test against measurement (Sakano et al., arXiv:1205.3005)."}, "notes": ["The bands, and so the gap, were made self-consistent with spin–orbit coupling, with no atom moved.", "The crystal has an inversion, which with time reversal keeps every level twofold, so no band's spins are split.", "Coordinates of k are in the reciprocal axes of the conventional cell.", "The remaining notes are on the crystal's structure and ground state.", "Without spin–orbit coupling, the gap in r²SCAN+rVV10 of a compound of Pb, Bi or Po can be far wider than the real one, as it is in PbTe and Bi₂Te₃.", "With spin–orbit coupling a gap in r²SCAN+rVV10 is usually too narrow, so it needn't be nearer the real one than the gap without."], "caution": "The crystal's structure or ground state is in some doubt; see the notes after the results.", "structure": {"cell": {"a": 10.986, "b": 4.108, "c": 10.546, "beta": 102.08}, "sites": [["Bi", "4i", 0.1119, 0, 0.3828], ["Bi", "4i", 0.198, 0, 0.863], ["O", "4i", 0.2421, 0, 0.0705], ["S", "4i", 0.3476, 0, 0.4097], ["S", "4i", 0.4173, 0, 0.7959]], "relaxed_in": "r²SCAN+rVV10", "starting_structure": "a calculated one from the Alexandria database"}, "values": {"r²SCAN_gap_without_the_coupling_eV": 1.65, "r²SCAN_gap_with_the_coupling_eV": 1.22, "valence_top_at": "zone-boundary point k = (0.5, 0.5, −0.5)", "conduction_bottom_at": "zone-boundary point k = (1, 0, −0.5)", "valence_spin_splitting_meV": 0, "valence_spin_splitting_coefficient_α_eV_Å": 0, "conduction_spin_splitting_meV": 0, "conduction_spin_splitting_coefficient_α_eV_Å": 0}, "measured": ["Measured on Bi2S2O (P4/nmm): optical gap 0.99 eV (from a Tauc plot that assumes a direct transition, at an unstated temperature, by diffuse reflectance, on a powder)."], "ground_state": {"method": "r²SCAN+rVV10", "program": "dft", "energy_above_hull_meV_per_atom": 56, "magnetic_order": "none"}, "notes_on_the_results": {"notes": ["Without the coupling, neither edge is a threefold level that lies clear of the other bands, so no split-off energy is given.", "The remaining notes are on the crystal's structure and ground state.", "The crystal lies 56 meV per atom above another structure of this formula, one from the Materials Project in space group P4/nmm."]}, "run_times": {"this_property": ["r²SCAN single point, 2 runs (10 atoms): 9 s (48 k-points) and 17 s (180 k-points) on 4 vCPUs (AMD EPYC).", "r²SCAN single point with band energies (10 atoms, 48 k-points, bands at 99 k-points): 9 s on 16 vCPUs (AMD EPYC).", "r²SCAN single point with band energies, 2 runs (10 atoms, 48 k-points): 11 s (bands at 30 k-points) and 16 s (bands at 72 k-points) on 4 vCPUs (AMD EPYC).", "r²SCAN+SOC single point with band energies (10 atoms, 48 k-points, with a search for the band edges over many further k-points): 15 s on 16 vCPUs (AMD EPYC).", "Together these used 9.9 vCPU-minutes."]}}